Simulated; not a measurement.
{"formula": "RuTe2", "space_group": "Pa-3", "property": "point defect", "of": {"defect": "Sb on Te's site"}, "method": {"name": "DD-RSH-CAM supercell at one k-point, with the atoms held where r²SCAN left them after a search in PBEsol, and corrected for its size", "program": "VASP 6.6.1, with our DFT code for the band gap and the permittivities, our DFT code for the step to the valence-band top, and pydefect 0.10.1 for the correction", "known_error": "Four deep acceptors' levels were 0.4 to 1.2 eV deeper than measured. Any check of this hybrid's levels against measurement, here or in the notes, used r²SCAN's step from the supercell's highest filled level to the valence-band top. None was repeated with the hybrid's own step, which is used here. That step is calculated in our DFT code, and is taken to be the same in VASP."}, "notes": ["Those differ slightly, which adds to the error of any difference between the runs, and can by itself fail a check.", "Charges from +1 to −1 were calculated, in a supercell of 48 atoms whose images lie 11.2 Å apart. There, at one mean-value k-point, away from Γ, VASP relaxed eight defect structures with PBEsol, and then, with r²SCAN, the best at each charge that the defect held. A relaxation stops, often at its first step in the second functional, once it is predicted to gain under 4 meV more in the first or 8 meV in the second, and that gain is counted. One that runs out of steps may have up to 50 meV left. The size correction (after Kumagai and Oba) uses a static permittivity of 23, from our DFT code's perturbation theory with r²SCAN. That functional gives this crystal a direct gap of only 0.51 eV, so the permittivity is a rough one, from a coarse k-mesh that avoids the points of high symmetry.", "Only the nearest neighbours are listed, so longer bonds may be left out.", "The remaining notes are on the crystal's structure and ground state.", "A real form can lie above another if it is made at high pressure or temperature. DFT can also misrank two forms, as r²SCAN puts rutile above anatase, and hcp Co above bcc."], "caution": "Some of these results are doubtful; see the notes after them.", "structure": {"cell": {"a": 6.442}, "sites": [["Ru", "4a", 0, 0, 0], ["Te", "8c", 0.3734, 0.3734, 0.3734]], "relaxed_in": "r²SCAN", "starting_structure": "a measured one from the Crystallography Open Database"}, "values": {"host_band_gap_eV": 0.58, "stable_charges": [0, -1], "transition_levels": [{"charges": "0/-1", "above_valence_band_eV": null, "below_conduction_band_eV": null}]}, "ground_state": {"method": "r²SCAN", "program": "our DFT code", "energy_above_hull_meV_per_atom": 11, "magnetic_order": "none"}, "notes_on_the_results": {"notes": ["VASP then ran DD-RSH-CAM on two of the defect's structures and on the perfect cell, with the atoms held. Those are the states that were stable in r²SCAN or might become so, and the hybrid hasn't tested any other charge. The valence-band top is the perfect cell's highest level, moved by DD-RSH-CAM's own step from its k-point to the true top, and the gap of 0.6 eV is DD-RSH-CAM's by our DFT code. These values leave out spin–orbit coupling, which narrows the ground state's gap by 0.02 eV. The step from the perfect cell's highest filled level to the valence-band top is 0.22 eV, by two DD-RSH-CAM runs in our DFT code on r²SCAN's structures: the perfect supercell at its one k-point, and the crystal's own cell on a k-mesh. Having only one k-point shifts that level, usually downwards through the exact exchange, and counting the step from it cancels that error. DD-RSH-CAM's share of exact exchange falls from 100% at short range to 6% at long range, which is the inverse of the crystal's electronic permittivity, and is half way between at 0.4 Å. Where a band edge is made of d levels whose shell isn't full, DD-RSH-CAM's gap can be far too wide: by 1 to 3 eV in the monoxides from MnO to NiO (Liu et al., 2020, J. Phys.: Condens. Matter 32, 015502). In our tests it is 0.7 eV too wide in TiO₂, whose shell is empty, and in LiCoO₂, whose cobalt has no moment, it is 6.5 eV where HSE06 gives 4.2.", "A carrier is widely spread in the hybrid. In so small a cell its exchange with itself and the size correction then make its level too deep, so that isn't settled. In our tests such acceptors came out 0.15 to 0.35 eV deeper than measured.", "As the Fermi level rises through the gap, the defect's charge goes from 0 to −1. (0/−1) isn't settled, and came out 0.21 eV above the valence-band top and 0.38 eV below the conduction-band bottom. No positive state was found to be stable in the gap.", "Counting from the valence-band top, the study from r²SCAN's energies, in HSE06's gap of 0.7 eV, has (0/−1) shallow, about 0.025 eV from the valence-band top by a hydrogen-like model.", "At a charge of −1, it has 3 Ru at 2.68 Å and 1 Te at 2.81 Å, where Te had 3 Ru at 2.67 Å and 1 Te at 2.82 Å. At a charge of 0, with one unpaired electron and 49% of the atoms' spin on three Ru, one Sb and one Te, it has 3 Ru at 2.66 to 2.72 Å and 1 Te at 2.82 Å, where Te had 3 Ru at 2.67 Å and 1 Te at 2.82 Å.", "At a charge of 0 a carrier has a wide orbital, which in so small a cell gains up to 0.11 eV too much by exchange with itself, so it may be bound that much less.", "The remaining notes are on the crystal's structure and ground state.", "The crystal lies 11 meV per atom above another structure of this formula, a measured one (COD 1528256) in space group Pnnm.", "In r²SCAN, a gap as narrow as this crystal's is often half the real one, or less."]}, "run_times": {"this_property": ["Our DFT code, r²SCAN DFPT permittivity and Born charges with their ground state (12 atoms, 128 k-points, further k-points of its own for the field's response): 1.9 min on 4 vCPUs (Intel Xeon 6975P-C).", "Our DFT code, RPA@r²SCAN dielectric matrix at one q-point with its ground state (12 atoms, 4 k-points, 1,115 empty bands, 150 eV screening cutoff): 22 s on 16 vCPUs (AMD EPYC).", "Our DFT code, DD-RSH-CAM single point, 2 runs (12 atoms, 54 k-points): 43 to 49 s each on 16 vCPUs (AMD EPYC).", "Our DFT code, DD-RSH-CAM's screened stand-in single point with band energies, 2 runs (12 atoms, 54 k-points, bands at 2 k-points): 78 to 80 s each on 16 vCPUs (AMD EPYC).", "Our DFT code, r²SCAN single point (12 atoms, 32 k-points): 6 s on 4 vCPUs (AMD EPYC).", "Our DFT code, HSE06 single point with band energies (12 atoms, 54 k-points, bands at 2 k-points): 60 s on 16 vCPUs (AMD EPYC).", "Our DFT code, HSE06 single point (12 atoms, 54 k-points): 33 s on 16 vCPUs (AMD EPYC).", "Our DFT code, r²SCAN single point with band energies (12 atoms, 5×5×5 k-mesh, bands at 4 k-points): 8 s on 4 vCPUs (AMD EPYC).", "Our DFT code, r²SCAN DFPT permittivity and Born charges with their ground state (12 atoms, 32 k-points): 7.3 min on 4 vCPUs (AMD EPYC).", "Our DFT code, r²SCAN DFPT Γ-point phonons with their ground state (12 atoms, 32 k-points): 5.4 min on 16 vCPUs (AMD EPYC).", "pydefect, finite-size charge corrections, 8 runs: 2 to 3 s each on 4 vCPUs (AMD EPYC), summing to 20 s.", "Our DFT code, DD-RSH-CAM single point of the perfect supercell for the step to the valence-band top (48 atoms, 1 k-point): 24 s on 16 vCPUs (Intel Xeon).", "Our DFT code, DD-RSH-CAM single point with band edges for the step to the valence-band top (12 atoms, 64 k-points): 29 s on 16 vCPUs (Intel Xeon).", "Its runs, timed or not, include those on the perfect crystal, and the semilocal search for the defect's structures."]}}